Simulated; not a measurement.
{"reaction": "Hf(NMe2)(OH)3 → Hf(NMe2)(OH)2 + OH", "what": "Loss of OH from (dimethylamido)trihydroxohafnium as a radical, in the gas", "ligands": {"NMe2": "dimethylamido", "OH": "hydroxo"}, "about": "Each species is calculated as one uncharged molecule in vacuum, in its lowest form found, whatever its form in a real solid, liquid or vapour. Molecules are chosen to fill series, and some have never been made.", "series": ["Loss of OH from M(NMe2)(OH)3 as a radical, in the gas", "Loss of X from Hf(NMe2)X3 as a radical, in the gas", "Loss of OH from Hf(OH)3Z as a radical, in the gas", "Loss of OH from Hf(OH)ₙ(NMe2)₄₋ₙ as a radical, in the gas"], "method": {"program": "The DFT code, in Gaussian basis sets, with all electrons and scalar relativity (X2C).", "structures": "Shapes, conformers and spins were searched with the learned potential OrbMol-v2. The lowest few of each spin were then relaxed in PBE0-D3(BJ), which also gave the harmonic vibrations. That used x2c-TZVPPall on C and H, and the energies' basis on other atoms.", "energies": "Single points on those structures, each with a search for lower electronic states, in x2c-TZVPPall (quadruple zeta from K on) with added diffuse functions, and with no counterpoise correction. Open shells are unrestricted, and so is a singlet where that lowers it. Each species has the spin that is lowest in ωB97M-V, which is the main method. ωB97M(2) is a double hybrid. Its second-order term can fail badly for a partly filled d shell, above all in the first row.", "CCSD(T)": "On restricted Hartree–Fock orbitals, in x2c-TZVPPall, plus MP2's change on going to x2c-QZVPPall with added diffuse functions. Hf to Hg instead have cc-pwCVTZ-PP and cc-pwCVQZ-PP, with core potentials. The valence is correlated, with any shells just under it, and the rest is frozen. It isn't extrapolated to a complete basis.", "thermal_terms": "An ideal gas at 1 bar, of rigid rotors with PBE0-D3(BJ)'s unscaled harmonic vibrations. The entropy of modes under about 100 cm⁻¹ is damped by Grimme's formula. Only one conformer counts, so entropies and free energies of floppy molecules are rough. All the methods share these terms, and the spin–orbit shift.", "charges_and_bond_orders": "Intrinsic charges and spin populations come from the DFT code's own form of intrinsic atomic orbitals, and bond orders are Wiberg–Mayer indices in similar orbitals.", "spin_orbit_coupling": "Its shift is that of self-consistent two-component PBE0, in a triple-zeta basis with spin–orbit core potentials on heavy atoms. A light degenerate radical has its first-order lowering instead, and a free F, Cl or Br atom has its hydride's shift plus that lowering (an atom's from the DFT code's built-in PBE atom)."}, "check_against_measurements": "This reaction counts as unchecked, as the check had too few cases like it. On 30 measured transition metals' bond enthalpies (nearly all to F, Cl or methyl, and none of them to Zr or Hf), ωB97M-V is off by a mean of 18 kJ/mol (4.8%), and passes the marks that were set beforehand.", "check_of_the_search": "Of 139 random reactions that were searched again, with 2.5 times the effort and other random starts, 0 of 263 species and 2 of 32 saddles came out over 4 kJ/mol lower. The largest fall in a barrier was 41 kJ/mol (13%). The reaction enthalpies moved by a mean of 0.1 kJ/mol (0.04%). That leaves out 1 whose repeat hadn't ended.", "products_less_reactants": {"enthalpy_at_298_K_kJ_per_mol": {"ωB97M-V": 539.3, "PBE0-D3(BJ)": 519.8, "r²SCAN-D4": 521.4, "ωB97M(2)": 536.4, "CCSD(T)": 541.3}, "agreement": "The 5 values agree on its sign. They span 22 kJ/mol, or 4% of ωB97M-V's.", "its_parts_kJ_per_mol": {"ωB97M-V electronic energy": 546.9, "spin–orbit shift": -0.8, "PBE0-D3(BJ) zero-point energy": -8.8, "heating to 298 K": 2.1}, "PBE0-D3(BJ)_entropy_at_298_K_J_per_mol_K": 131, "ωB97M-V_Gibbs_energy_at_1_bar_kJ_per_mol": {"298 K": 500, "500 K": 473, "700 K": 447}, "D3(BJ)_dispersion's_part_of_PBE0's_value_kJ_per_mol": 4.7}, "the_broken_bond_in_PBE0-D3(BJ)": {"ligand": "OH", "distances_Å": {"Hf–O": 1.938}, "bond_order": 0.97, "relaxed_force_constant_N_per_m": 313, "ligand's_intrinsic_charge_e": -0.42, "ligand's_Bader_charge_e": -0.69, "electronic_energy_to_part_the_unrelaxed_fragments_kJ_per_mol": 554, "their_relaxation_afterwards_kJ_per_mol": {"the rest": -26, "the ligand": -1}}, "ceilings_on_the_rate": {"method": "A rough ceiling, as no path was searched: the equilibrium constant, times the rate at which the two products would rejoin if every collision of hard spheres 5 Å across did so, and at most kT/h. A barrier to rejoining, a change of spin or the need to line up makes the real rate lower, perhaps by powers of ten. It's the forward rate alone, in the high-pressure limit, so a small molecule at a reactor's pressure can be far slower, and a surface far faster. The rates aren't checked against measurements, and an error of 10 kJ/mol changes one 8-fold at 300 °C. The methods share their entropies, whose error can be tenfold too, and isn't in the spread.", "200 °C": {"log10_of_the_rate_per_s": {"ωB97M-V": -42.7, "PBE0-D3(BJ)": -40.5, "r²SCAN-D4": -40.7, "ωB97M(2)": -42.3, "CCSD(T)": -42.9}, "spread_across_methods_in_powers_of_ten": 2.4, "in_ωB97M-V": {"set_by": "the products' parting", "ΔH_kJ_per_mol": 538, "log10_of_the_prefactor_of_exp(−ΔH/RT)_per_s": 16.7}}, "300 °C": {"log10_of_the_rate_per_s": {"ωB97M-V": -32.3, "PBE0-D3(BJ)": -30.5, "r²SCAN-D4": -30.7, "ωB97M(2)": -32.1, "CCSD(T)": -32.5}, "spread_across_methods_in_powers_of_ten": 2.0, "in_ωB97M-V": {"set_by": "the products' parting", "ΔH_kJ_per_mol": 537, "log10_of_the_prefactor_of_exp(−ΔH/RT)_per_s": 16.6}}, "400 °C": {"log10_of_the_rate_per_s": {"ωB97M-V": -25.1, "PBE0-D3(BJ)": -23.5, "r²SCAN-D4": -23.7, "ωB97M(2)": -24.8, "CCSD(T)": -25.2}, "spread_across_methods_in_powers_of_ten": 1.7, "in_ωB97M-V": {"set_by": "the products' parting", "ΔH_kJ_per_mol": 536, "log10_of_the_prefactor_of_exp(−ΔH/RT)_per_s": 16.5}}}, "species": [{"species": "Hf(NMe2)(OH)3", "name": "(dimethylamido)trihydroxohafnium", "formula": "C2H9HfNO3", "spin": "singlet", "starts_relaxed": {"by the learned potential": 32, "by DFT, until clearly higher": 2}, "in_PBE0-D3(BJ)": {"bonds_to_the_centre": [{"ligand": "NMe2", "count": 1, "distances_Å": {"Hf–N": 2.021}, "bond_order": 0.97, "relaxed_force_constant_N_per_m": 324, "ligand's_intrinsic_charge_e": -0.34}, {"ligand": "OH", "count": 3, "distances_Å": {"Hf–O": 1.931}, "bond_order": 0.99, "relaxed_force_constant_N_per_m": 293, "ligand's_intrinsic_charge_e": -0.41}], "angles_degrees": {"N–Hf–O": [107, 111], "O–Hf–O": [109, 115]}, "centre's_charge_e": {"intrinsic": 1.59, "Bader": 2.65}, "dipole_moment_D": 0.67, "highest_filled_level_eV": -6.14, "orbital_gap_eV": 5.7, "zero_point_energy_kJ_per_mol": 310.1, "entropy_at_298_K_J_per_mol_K": 473, "strongest_harmonic_infrared_bands_[cm⁻¹,km/mol]": [[284, 200], [358, 168], [660, 266], [2974, 218], [4025, 358]], "atoms_Å": "Hf 0.000 0.000 0.000; C -1.261 -2.583 -1.048; N -1.175 -1.644 0.044; C -2.024 -2.014 1.150; H -0.981 -3.597 -0.730; H -0.590 -2.300 -1.862; H -2.280 -2.639 -1.458; H -1.921 -1.306 1.976; H -3.084 -2.039 0.859; H -1.769 -3.011 1.537; O 0.430 0.425 1.833; H 0.715 1.051 2.490; O 1.512 -0.434 -1.120; H 2.283 -0.180 -1.614; O -0.943 1.500 -0.784; H -1.769 1.776 -1.167"}}, {"species": "Hf(NMe2)(OH)2", "name": "(dimethylamido)dihydroxohafnium", "formula": "C2H8HfNO2", "spin": "doublet", "⟨S²⟩_in_ωB97M-V": 0.752, "starts_relaxed": {"by the learned potential": 32, "by DFT, until clearly higher": 1}, "in_PBE0-D3(BJ)": {"bonds_to_the_centre": [{"ligand": "NMe2", "count": 1, "distances_Å": {"Hf–N": 2.011}, "bond_order": 1.04, "relaxed_force_constant_N_per_m": 325, "ligand's_intrinsic_charge_e": -0.31}, {"ligand": "OH", "count": 2, "distances_Å": {"Hf–O": 1.922}, "bond_order": 1.03, "relaxed_force_constant_N_per_m": 348, "ligand's_intrinsic_charge_e": -0.4}], "angles_degrees": {"N–Hf–O": [115], "O–Hf–O": [131]}, "centre's_charge_e": {"intrinsic": 1.11, "Bader": 2.01}, "centre's_intrinsic_spin_population": 1.04, "dipole_moment_D": 0.9, "highest_filled_level_eV": -4.37, "orbital_gap_eV": 3.12, "zero_point_energy_kJ_per_mol": 278.8, "entropy_at_298_K_J_per_mol_K": 421, "strongest_harmonic_infrared_bands_[cm⁻¹,km/mol]": [[274, 132], [281, 186], [668, 140], [2982, 198], [4026, 384]], "atoms_Å": "Hf 0.000 0.000 0.000; C -1.128 -1.960 -2.064; N -0.669 -0.618 -1.793; C -0.747 0.227 -2.962; H -0.529 -2.438 -2.851; H -1.062 -2.584 -1.170; H -2.175 -1.966 -2.399; H -0.395 1.237 -2.737; H -1.778 0.306 -3.331; H -0.132 -0.166 -3.783; O 0.544 1.843 0.061; H 0.883 2.640 0.453; O -0.011 -1.352 1.367; H 0.120 -1.714 2.236"}}, {"species": "OH", "name": "hydroxyl radical", "formula": "HO", "smiles": "[OH]", "spin": "doublet", "⟨S²⟩_in_ωB97M-V": 0.753}], "run_times": ["search over shapes, conformers and spins, with the learned potential OrbMol-v2, 3 runs (2 to 16 atoms): 14 to 87 s each on 4 vCPUs (AMD EPYC, Intel Xeon).", "PBE0-D3(BJ) relaxations and vibrations, in the DFT code, 2 runs (14 to 16 atoms): 386 to 412 s each on 8 vCPUs (AMD EPYC).", "single points in four functionals, with PBE0's charges and bond orders, in the DFT code, 2 runs (14 to 16 atoms): 156 to 230 s each on 8 vCPUs (AMD EPYC).", "PBE0-D3(BJ) relaxations and vibrations, in the DFT code (2 atoms): 5 s on 4 vCPUs (AMD EPYC).", "single points in four functionals, with PBE0's charges and bond orders, in the DFT code (2 atoms): 8 s on 4 vCPUs (AMD EPYC).", "PBE0 single points without and with spin–orbit coupling, in the DFT code (16 atoms): 13 s on 8 vCPUs (AMD EPYC).", "CCSD(T) in a triple-zeta basis, and MP2 in a quadruple-zeta one, in the DFT code, 2 runs (14 to 16 atoms): 333 to 1,417 s each on 16 vCPUs (AMD EPYC).", "PBE0 single points without and with spin–orbit coupling, in the DFT code, 2 runs (2 to 14 atoms): 4 to 81 s each on 4 vCPUs (AMD EPYC).", "CCSD(T) in a triple-zeta basis, and MP2 in a quadruple-zeta one, in the DFT code (2 atoms): 3 s on 4 vCPUs (AMD EPYC).", "PBE0-D3(BJ) single points of the two unrelaxed fragments, in the DFT code (14 atoms): 18 s on 4 vCPUs (AMD EPYC)."]}